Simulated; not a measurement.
{"formula": "HfRh4Zn3", "space_group": "P4/mmm", "property": "plasma frequency and Fermi velocity", "method": {"name": "r²SCAN", "program": "The DFT code and BoltzTraP2 26.3.1", "known_error": "In our tests on 28 metals, its plasma frequencies missed the measured ones by 13% in the median and were mostly too high, most of all in the magnets Fe and FeSn, at 1.7 and 2.6 times the measured."}, "notes": ["BoltzTraP2 interpolated the bands from 180 irreducible k-points. The sums over the Fermi surface are at 300 K, without spin–orbit coupling. The plasma frequency is Drude's, unscreened. All electrons are taken to have one mean free path λ, which isn't calculated. Correlations that make electrons heavier are left out."], "structure": {"cell": {"a": 4.305, "c": 6.113}, "sites": [["Hf", "1a", 0, 0, 0], ["Rh", "4i", 0, 0.5, 0.2602], ["Zn", "1b", 0, 0, 0.5], ["Zn", "1c", 0.5, 0.5, 0], ["Zn", "1d", 0.5, 0.5, 0.5]], "relaxed_in": "r²SCAN", "starting_structure": "a calculated one from the Open Quantum Materials Database"}, "values": {"plasma_frequency_eV": 4.53, "rms_fermi_velocity_1e5_m_per_s": 5.88, "resistivity_times_mean_free_path_1e-16_ohm_m2": 14.5, "lowest_plasma_frequency_eV": 4.28, "highest_plasma_frequency_eV": 4.65, "resistivity_times_mean_free_path_along_best_axis_1e-16_ohm_m2": 13.7, "resistivity_times_mean_free_path_along_worst_axis_1e-16_ohm_m2": 16.3}, "ground_state": {"method": "r²SCAN", "program": "dft", "energy_above_hull_meV_per_atom": 0, "magnetic_order": "none"}, "notes_on_the_results": {"notes": ["The plasma frequency is 4.65 eV in the ab plane and 4.28 along c, with a root mean square of 4.53. On their own k-mesh, these sums have 0.32 states per eV and atom at the Fermi level.", "The resistivity times λ is 13.7 × 10⁻¹⁶ Ω m² in the ab plane and 16.3 along c, with a harmonic mean of 14.5."]}, "run_times": {"this_property": ["r²SCAN single point with band energies, 2 runs (8 atoms, 392 k-points): 14 s (bands at 180 k-points) and 16 s (bands at 75 k-points) on 4 vCPUs (AMD EPYC).", "r²SCAN single point with band energies (8 atoms, 392 k-points, bands at 320 k-points): 13 s on 16 vCPUs (Intel Xeon).", "BoltzTraP2, band interpolation and Boltzmann transport, 2 runs (8 atoms, 6 bands): 8 s (180 irreducible k-points) and 9 s (75 irreducible k-points) on 4 vCPUs (AMD EPYC).", "Together these used 6.6 vCPU-minutes."]}}